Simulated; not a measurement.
{"formula": "Hf3Zr3MnBi2", "space_group": "P-62m", "property": "magnetocrystalline anisotropy and orbital moments", "method": {"name": "r²SCAN with spin–orbit coupling, in the projected form, by second variation, summed by tetrahedra", "program": "dft", "known_error": "On 20 ferromagnetic metals in our tests, given their measured structures and orders, it had the measured easy direction for 16 and the anisotropy constant within a factor of two for 10, but another order can reverse its sign. r²SCAN has no unique form for spins that can tilt. On 60 random magnets with small cells, in the DFT code but with smearing, older PAW data and coarser k-meshes, the spin–orbit part in its multicollinear form, which we trust less, differed from the projected form's by a median of 21%, and had the other sign for 6. In the projected form, second variation came within 10% of self-consistent runs for 56 of the 58 of those that had both."}, "notes": ["With so heavy an element, second variation can be a third off a self-consistent result.", "The anisotropy is for 0 K, and includes the dipolar energy. We haven't tested the orbital moments against measurements.", "The remaining notes are on the crystal's structure and ground state.", "r²SCAN can give a metal moments that are too large, or that the real one lacks, and can choose the wrong order."], "structure": {"cell": {"a": 7.791, "c": 3.806}, "sites": [["Hf", "3f", 0.2348, 0, 0], ["Zr", "3g", 0.6083, 0, 0.5], ["Mn", "1b", 0, 0, 0.5], ["Bi", "2c", "1/3", "2/3", 0]], "relaxed_in": "r²SCAN", "starting_structure": "a calculated one from the Open Quantum Materials Database"}, "values": {"anisotropy_constant_MJ_per_m3": 0.89, "anisotropy_energy_meV_per_magnetic_atom": 1.1, "easy_axis": "c", "hard_axis": "[210]", "direction_is_clear_of_the_k_point_error": true, "orbital_moments_μB": {"spins along c": {"Hf": -0.013, "Zr": 0.0, "Mn": -0.035}, "spins along b": {"Hf": -0.01, "Zr": 0.003, "Mn": -0.042}}}, "ground_state": {"method": "r²SCAN", "program": "dft", "energy_above_hull_meV_per_atom": 0, "magnetic_order": "antiferromagnetic"}, "notes_on_the_results": {"notes": ["In the calculated order, spins are parallel out to 7.61 Å, and opposed in 2/3 of the Mn–Mn pairs at 7.79 Å and in 2/3 at 8.67 Å. The real crystal's pattern can be another.", "Spin–orbit coupling is added to the collinear state by second variation. In r²SCAN the spin moments within atomic spheres are Hf ±0.05, Zr ±0.03, Mn ±2.88 μB.", "The easiest direction is c. Spins along b cost 1.11 meV per magnetic atom more, and along [210], the hardest, 1.25. The barrier between the first two is K = 0.89 MJ/m³, to within about 0.05 from the k-points and how they are summed. The order has less symmetry than the crystal, and this is for the domain whose spins are reversed by the shortest step along [110] and kept by that along b.", "In meV per magnetic atom, the energy along b less that along c is made of +1.21 from spin–orbit coupling in second variation with smearing, −0.12 from removing the smearing and +0.02 from the dipolar fields between the atoms (without a sample's shape). Half the change in each element's spin–orbit energy is Hf +0.80, Zr +0.19, Mn +0.20, Bi −0.02. That splits what two elements cause together equally between them, and would add up to the first part if second order were exact.", "Orbital moments are means over a site's atoms, projected on orthogonalised (Löwdin) atomic orbitals, in second variation, and positive where parallel to the atom's spin.", "The dipolar part is summed over the spin density of the run without spin–orbit coupling. It leaves out each atom's field on itself, taking an atom to be all the points that lie nearest to it.", "In its projected form, r²SCAN sees the spin density only along the direction that is being tested, so a tilt of the spins away from that direction has no exchange field.", "The finest k-mesh has 1,200 points. The directions' energies are summed on it by tetrahedra, which have no smearing but converge more slowly with the k-mesh. The density, the spin and orbital moments and the elements' shares have a Gaussian smearing of 0.1 eV. The PAW data and the cutoff, of 528 eV, are the defaults of the DFT code."]}, "run_times": {"this_property": ["r²SCAN single point (18 atoms, 150 k-points, spin-polarised): 33 s on 16 vCPUs (Intel Xeon).", "NumPy and SciPy, dipolar sum over the spin density: 5 s on 16 vCPUs (Intel Xeon).", "r²SCAN single point with force-theorem magnetic anisotropy, continued from the converged state (18 atoms, 150 k-points, 1,200-point k-mesh for the non-self-consistent bands, spin-polarised): 11 min on 16 vCPUs (Intel Xeon).", "Together these used 3.1 vCPU-hours."]}}